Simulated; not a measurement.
{"formula": "Tl3Pu2ZrS6", "space_group": "C2/m", "property": "electric field gradients and quadrupole couplings", "method": {"name": "r²SCAN+rVV10", "program": "dft", "known_error": "In our tests on 74 crystals, none a known magnet or with a U, 83 quadrupole couplings lay typically 10% from the measured ones, but small ones can be far off, and in four salts with nearly degenerate d orbitals Fe's Mössbauer splittings were mostly 1.6 to 3 times too large."}, "notes": ["The gradients are for atoms at rest. Vzz is the tensor's principal value of largest size. A coupling is the size of eQVzz/h, for the isotope's tabulated quadrupole moment Q (Stone, IAEA, INDC(NDS)-0833, 2021). A site's number counts its element's sites in the structure's order.", "Spin–orbit coupling is left out, which can move the gradients at and beside Tl and Pu. In our tests it moved some heavy elements' by next to nothing, and Bi's in Bi₂Se₃ by over half.", "We haven't compared a gradient at Tl1 and Tl2 with measurement, so the known error doesn't cover it.", "The gradients are those of the magnetic state, whose order, uneven filling of the orbitals or slight distortion can give a site a gradient or an asymmetry that the structure's symmetry forbids. Where it makes a site's atoms differ, the largest is given. An NQR line leaves out the hyperfine field of that order, which would split it.", "The remaining notes are on the crystal's structure and ground state.", "A partly filled 5f shell has several states in r²SCAN, and a calculation can end in one that is up to 0.1 eV per atom above the lowest, with another gap and another ranking of the magnetic orders. In our tests, r²SCAN's volumes for metals with moments on plutonium ran from 6% too small to 10% too large.", "The ground state's moments on plutonium are the spins alone, without the orbital moments that spin–orbit coupling brings. The real moments on plutonium, and their order, may be quite different, and in many such metals they vanish.", "DFT can miss strong correlation in the 5f bands of plutonium, so the real states at the Fermi level may be quite different.", "r²SCAN+rVV10 can give a metal moments that are too large, or that the real one lacks, and can choose the wrong order."], "caution": "Some of these results are doubtful; see the notes after them.", "structure": {"cell": {"a": 6.879, "b": 12.002, "c": 7.766, "beta": 107.33}, "sites": [["Tl", "2a", 0, 0, 0], ["Tl", "4g", 0, 0.3284, 0], ["Pu", "4h", 0, 0.1655, 0.5], ["Zr", "2d", 0, 0.5, 0.5], ["S", "4i", 0.2559, 0, 0.7051], ["S", "8j", 0.2216, 0.3445, 0.6973]], "relaxed_in": "r²SCAN+rVV10", "starting_structure": "a calculated one from the Alexandria database"}, "values": {"sites": {"Tl1": {"Vzz_1e21_V_per_m2": 7.65, "asymmetry": 0.99}, "Tl2": {"Vzz_1e21_V_per_m2": -6.95, "asymmetry": 0.13}, "Pu": {"Vzz_1e21_V_per_m2": null}, "Zr": {"Vzz_1e21_V_per_m2": 1.28, "asymmetry": 0.01, "isotope": "91Zr", "quadrupole_coupling_size_MHz": 5.43, "highest_NQR_line_MHz": 1.63}, "S1": {"Vzz_1e21_V_per_m2": 1.89, "asymmetry": 0.81, "Vzz_axis": "at 33° to its shortest bond (to Zr)", "isotope": "33S", "quadrupole_coupling_size_MHz": 3.16, "highest_NQR_line_MHz": 1.75}, "S2": {"Vzz_1e21_V_per_m2": 1.41, "asymmetry": 0.34, "Vzz_axis": "at 40° to its shortest bond (to Zr)", "isotope": "33S", "quadrupole_coupling_size_MHz": 2.36, "highest_NQR_line_MHz": 1.2}}}, "ground_state": {"method": "r²SCAN+rVV10", "program": "dft", "energy_above_hull_meV_per_atom": 41, "magnetic_order": "ferromagnetic", "kind_of_order_is_decided_in_this_method": false}, "notes_on_the_results": {"notes": ["In 10²¹ V/m², Vzz comes out as +15.7 (asymmetry 0.62) at Pu. That isn't given as a value, since the f shell may be partly filled, and this calculation can't be relied on for which of its orbitals are filled.", "By Löwdin's projections, S1's p orbital along the axis of Vzz holds 1.51 electrons, and the two across it 1.55 each on average; S2's p orbital along the axis of Vzz holds 1.52 electrons, and the two across it 1.55 each on average. These counts move charge from anions to cations, so they compare only between sites with like neighbours, and to about 0.03 electron. In our tests an imbalance of under 0.2 electron followed the gradient poorly.", "At Tl1, Tl2 and Zr, a coarser mesh of k-points may change the gradient by up to a quarter, or by 0.04 × 10²¹ V/m² where it is small.", "Where the asymmetry is near 1, Vzz's sign and axis say little.", "The remaining notes are on the crystal's structure and ground state.", "The magnetic order is undecided, since the lowest states are too close to rank with confidence."]}, "run_times": {"this_property": ["r²SCAN+rVV10 single point with electric field gradients, 2 runs (12 atoms, spin-polarised): 2.9 min (640 k-points) and 3.3 min (294 k-points) on 16 vCPUs.", "r²SCAN+rVV10 single point (12 atoms, 320 k-points, spin-polarised): 84 s on 16 vCPUs (AMD EPYC).", "Together these used 2.0 vCPU-hours."]}}